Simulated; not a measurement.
{"formula": "Ba2Mg2Zn3", "space_group": "C2/m", "property": "electric field gradients and quadrupole couplings", "method": {"name": "r²SCAN", "program": "dft", "known_error": "In our tests on 74 crystals, 83 quadrupole couplings of various elements lay typically 10% from the measured ones, and within 25% four times in five, though small ones can be far off."}, "notes": ["The gradients are for atoms at rest. Vzz is the tensor's principal value of largest size. A coupling is the size of eQVzz/h, for the isotope's tabulated quadrupole moment Q (Stone, IAEA, INDC(NDS)-0833, 2021). A site's number counts its element's sites in the structure's order."], "caution": "Some of these results are doubtful; see the notes after them.", "structure": {"cell": {"a": 12.607, "b": 4.862, "c": 7.45, "beta": 126.05}, "sites": [["Ba", "4i", 0.3356, 0, 0.2144], ["Mg", "4i", 0.3602, 0, 0.7243], ["Zn", "2a", 0, 0, 0], ["Zn", "4i", 0.0686, 0, 0.3986]], "relaxed_in": "r²SCAN", "starting_structure": "a calculated one from the Alexandria database"}, "values": {"sites": {"Ba": {"Vzz_1e21_V_per_m2": 11.5, "asymmetry": 0.71, "isotope": "137Ba", "quadrupole_coupling_size_MHz": 65.3, "highest_NQR_line_MHz": 35.3}, "Mg": {"Vzz_1e21_V_per_m2": 0.62, "asymmetry": 0.5, "isotope": "25Mg", "quadrupole_coupling_size_MHz": 2.99, "highest_NQR_line_MHz": 0.859}, "Zn1": {"Vzz_1e21_V_per_m2": -3.47, "asymmetry": 0.93, "Vzz_axis": "along c", "isotope": "67Zn", "quadrupole_coupling_size_MHz": 10.2, "highest_NQR_line_MHz": 2.74}, "Zn2": {"Vzz_1e21_V_per_m2": -2.26, "asymmetry": 0.07, "Vzz_axis": "towards a neighbouring Zn", "isotope": "67Zn", "quadrupole_coupling_size_MHz": 6.67, "highest_NQR_line_MHz": 2.0}}}, "ground_state": {"method": "r²SCAN", "program": "dft", "energy_above_hull_meV_per_atom": 72, "magnetic_order": "none"}, "notes_on_the_results": {"notes": ["At Ba and Mg, a coarser mesh of k-points may change the gradient by up to a quarter, or by 0.04 × 10²¹ V/m² where it is small.", "Where the asymmetry is near 1, Vzz's sign and axis say little."]}, "run_times": {"this_property": ["r²SCAN single point with electric field gradients, 2 runs (7 atoms): 18 s (1,176 k-points) and 26 s (2,268 k-points) on 16 vCPUs (AMD EPYC)."]}}